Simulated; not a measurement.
{"material": "Fm-3m Pd(111) on I4/mmm WSi₂(101)", "family": "joints between two conductors", "design": {"substrate": "WSi2", "film": "Pd", "fit": 1}, "method": "One abrupt interface between two stoichiometric slabs in vacuum, at 0 K, with the film strained to the substrate. Indices are on the axes of each space group's standard setting. Each crystal was relaxed beforehand in r²SCAN+rVV10 in VASP. The learned potential PET-MAD ranked its faces and endings, and with D3 chose the arrangement, and but for magnetic metals and some other magnets set the film's thinning and inner displacements and each slab's far face, which DFT holds as they are. r²SCAN+rVV10 in our DFT code (PAW, 480 eV, dipole correction) relaxed up to 6 Å on each side of the interface, and the same atoms of each slab alone, for up to three pairs of endings. The values are those of the pair with the highest work of separation less the cost of its two cuts, which is the potential's less what the bare slabs gain in DFT.", "check_against_measurements": {"summary": "The works were compared with published values for 30 pairs. The 6 pairs of solid elements, whose values rest on estimated surface energies, were 0.27 J/m² off (root mean square), but the 24 of a metal on a carbide, nitride or boride, mostly measured as liquid drops and then raised by 28% (the median by which the solid metals' calculated surface energies exceed their liquids' measured surface tensions), were 1.3 J/m² too high on average, and their differences hardly beat predicting none (1.15 against 1.26 J/m²). The work functions of 41 faces, nearly all of elements, were 0.31 eV off, and 0.11 eV too low on average. Works between other compounds, and the distance, are unchecked. About a fifth of the library was added after this comparison: most of its magnets, ordered alloys and semimetals, every crystal of over 24 atoms, and those with Pr, Nd or a noble gas.", "properties": {"work of separation": {"bar": "missed, with an error in a change of 1.18 J/m², against a bar of 0.45 and 1.44 for predicting no change", "least_change_taken_as_resolved": "1.45 J/m²"}, "contact potential": {"bar": "missed, with an error in a change of 0.41 eV, against a bar of 0.30 and 0.82 for predicting no change", "least_change_taken_as_resolved": "0.45 eV"}}}, "warnings": ["Nothing tests how far the two crystals would react in time, or whether this interface could be grown. Other faces, endings or oxygen contents can give very different values."], "substrate": {"formula": "WSi2", "space_group": "I4/mmm", "lattice_lengths_A": [3.204, 3.204, 7.795], "face": "(101)", "cells_in_the_ending": 1, "outer_planes_before_relaxing": "Si, W at 1.0 Å, Si at 2.0 Å, Si at 3.0 Å", "on_the_relaxed_bare_face": "each element's outermost atom lies at a depth of 0.0 Å for Si and 1.0 Å for W", "bare_work_function_eV": 5.18}, "film": {"formula": "Pd", "space_group": "Fm-3m", "lattice_lengths_A": [3.897, 3.897, 3.897], "face": "(111)", "cells_in_the_ending": 1, "outer_planes_before_relaxing": "Pd, Pd at 2.3 Å", "note": "The lattice lengths are the unstrained crystal's, and the bare levels the strained film's.", "bare_work_function_eV": 5.3}, "fit": "12 cells of Pd(111) on 6 of WSi₂(101), with [01-1] along [10-1], in 81.0 Å² and 144 atoms; the film is strained by +1.9% and +0.7% in the plane and −1.0% along its normal", "values": {"work_of_separation_J_per_m2": 4.31, "shortest_distance_across_A": 2.19, "contact_potential_eV": 0.13}, "standard_errors": {}, "definitions": {"work_of_separation_J_per_m2": "The energy to part the interface into two relaxed slabs, with the film still strained.", "shortest_distance_across_A": "The shortest distance between an atom of the substrate and one of the film.", "contact_potential_eV": "The film's work function less the substrate's, on the bare faces that join."}, "search": ["the learned potential PET-MAD, with D3's dispersion, relaxed 32 placings, and has a work of separation of 4.63 J/m² for this one", "WSi₂ ends, before relaxing and in one cell of its face, in Si, W at 1.0 Å, Si at 2.0 Å, Si at 3.0 Å"], "other_endings": [], "bonding": "shortest distance across 2.19 Å (Pd–Si, the film's atom first); contacts within 1.17 times their covalent radii and 0.7 Å of both atoms' shortest: Pd–Si 19.8 per nm² at 2.19–2.89 Å, Pd–W 11.1 per nm² at 2.78–3.12 Å", "structure": {"cell_A": [[0.0, 8.428, 0.0], [-9.611, 0.0, 0.0], [0.0, 0.0, 38.4]], "symbols": "Si W Si Si W Si Si W Si Si W Si Si W Si Si W Si Si W Si Si W Si Si W Si Si W Si Si W Si Si W Si Si W Si Si W Si Si W Si Si W Si Si W Si Si W Si Si W Si Si W Si Si W Si Si W Si Si W Si Si W Si Pd Pd Pd Pd Pd Pd Pd Pd Pd Pd Pd Pd Pd Pd Pd Pd Pd Pd Pd Pd Pd Pd Pd Pd Pd Pd Pd Pd Pd Pd Pd Pd Pd Pd Pd Pd Pd Pd Pd Pd Pd Pd Pd Pd Pd Pd Pd Pd Pd Pd Pd Pd Pd Pd Pd Pd Pd Pd Pd Pd Pd Pd Pd Pd Pd Pd Pd Pd Pd Pd Pd Pd", "substrate_atoms": 72, "positions_from_the_learned_potential_A": [[-6.4, 7.27, 7.44], [-6.4, 4.83, 8.38], [-4.8, 6.61, 9.28], [-6.41, 8.42, 10.27], [-6.41, 6.01, 11.3], [-4.8, 7.8, 12.26], [-4.81, 5.41, 13.26], [-6.41, 7.2, 14.24], [-6.41, 4.79, 15.28], [-4.8, 6.6, 16.27], [-8.04, 4.18, 17.19], [-6.4, 5.95, 18.12], [-4.8, 3.05, 7.44], [-4.8, 0.61, 8.38], [-3.2, 2.4, 9.28], [-4.8, 4.21, 10.27], [-4.81, 1.79, 11.3], [-3.2, 3.59, 12.26], [-3.21, 1.2, 13.25], [-4.81, 3.0, 14.24], [-4.82, 0.57, 15.25], [-3.24, 2.38, 16.2], [-6.41, 8.4, 17.15], [-4.78, 1.71, 18.13], [-3.2, 7.27, 7.44], [-3.2, 4.83, 8.38], [-1.6, 6.61, 9.28], [-3.2, 8.42, 10.27], [-3.2, 6.01, 11.3], [-1.6, 7.8, 12.26], [-1.6, 5.41, 13.24], [-3.22, 7.21, 14.22], [-3.23, 4.79, 15.21], [-1.61, 6.59, 16.11], [-4.78, 4.18, 17.19], [-3.0, 5.97, 18.07], [-1.6, 3.05, 7.44], [-1.6, 0.61, 8.38], [-9.61, 2.4, 9.28], [-1.6, 4.21, 10.27], [-1.6, 1.79, 11.3], [-9.61, 3.59, 12.26], [-9.6, 1.2, 13.25], [-1.6, 2.99, 14.2], [-1.6, 0.59, 15.19], [-9.58, 2.38, 16.2], [-3.16, 8.38, 17.1], [-1.6, 1.78, 17.94], [-9.61, 7.27, 7.44], [-9.61, 4.83, 8.38], [-8.01, 6.61, 9.28], [-9.61, 8.42, 10.27], [-9.61, 6.01, 11.3], [-8.01, 7.8, 12.26], [-8.0, 5.41, 13.25], [-9.6, 7.21, 14.22], [-9.58, 4.79, 15.21], [-8.01, 6.6, 16.27], [-1.6, 4.16, 17.02], [-0.2, 5.98, 18.05], [-8.01, 3.05, 7.44], [-8.01, 0.61, 8.38], [-6.4, 2.4, 9.28], [-8.01, 4.21, 10.27], [-8.01, 1.79, 11.3], [-6.41, 3.59, 12.26], [-6.41, 1.19, 13.25], [-8.0, 3.0, 14.24], [-7.99, 0.57, 15.24], [-6.41, 2.4, 16.28], [-0.05, 8.38, 17.1], [-8.04, 1.71, 18.12], [-0.77, 0.2, 30.96], [-2.38, 0.2, 28.74], [-3.99, 0.2, 26.54], [-0.8, 0.2, 24.33], [-2.44, 0.15, 22.14], [-1.63, 1.62, 20.11], [-5.58, 0.2, 30.96], [-7.19, 0.2, 28.74], [-8.79, 0.2, 26.54], [-5.6, 0.21, 24.34], [-7.24, 0.21, 22.14], [-6.42, 1.56, 19.85], [-7.98, 7.23, 30.96], [-9.59, 7.22, 28.74], [-1.59, 7.23, 26.54], [-8.02, 7.22, 24.33], [-0.03, 7.23, 22.06], [-8.85, 0.19, 19.79], [-0.77, 5.82, 30.96], [-2.38, 5.82, 28.74], [-3.99, 5.82, 26.54], [-0.81, 5.83, 24.31], [-2.42, 5.85, 22.05], [-1.61, 7.3, 19.57], [-3.18, 7.23, 30.96], [-4.78, 7.22, 28.74], [-6.39, 7.23, 26.54], [-3.2, 7.22, 24.34], [-4.83, 7.25, 22.14], [-4.0, 0.16, 19.79], [-5.58, 5.82, 30.96], [-7.19, 5.82, 28.74], [-8.79, 5.82, 26.54], [-5.61, 5.82, 24.35], [-7.18, 5.81, 22.15], [-6.45, 7.31, 19.92], [-7.98, 4.42, 30.96], [-9.59, 4.42, 28.74], [-1.59, 4.42, 26.54], [-8.01, 4.42, 24.33], [-0.03, 4.41, 22.12], [-8.69, 5.77, 19.96], [-0.77, 3.01, 30.96], [-2.38, 3.01, 28.74], [-3.99, 3.01, 26.54], [-0.8, 3.02, 24.35], [-2.44, 3.07, 22.16], [-1.62, 4.48, 19.75], [-3.18, 4.42, 30.96], [-4.78, 4.42, 28.74], [-6.39, 4.42, 26.54], [-3.21, 4.44, 24.33], [-4.85, 4.39, 22.13], [-4.2, 5.8, 19.94], [-5.58, 3.01, 30.96], [-7.19, 3.01, 28.74], [-8.79, 3.01, 26.54], [-5.61, 3.01, 24.33], [-7.23, 3.02, 22.09], [-6.43, 4.25, 19.73], [-7.98, 1.61, 30.96], [-9.59, 1.61, 28.74], [-1.59, 1.61, 26.54], [-8.0, 1.62, 24.35], [-9.59, 1.61, 22.16], [-8.9, 3.04, 19.82], [-3.18, 1.61, 30.96], [-4.78, 1.61, 28.74], [-6.39, 1.61, 26.54], [-3.2, 1.61, 24.34], [-4.8, 1.6, 22.09], [-3.96, 3.06, 19.83]], "relaxed_positions_A": [[-6.4, 7.27, 7.44], [-6.4, 4.83, 8.38], [-4.8, 6.61, 9.28], [-6.41, 8.42, 10.27], [-6.41, 6.01, 11.3], [-4.8, 7.8, 12.26], [-4.82, 5.4, 13.26], [-6.41, 7.2, 14.25], [-6.41, 4.79, 15.29], [-4.79, 6.59, 16.3], [-8.04, 4.16, 17.22], [-6.41, 5.96, 18.12], [-4.8, 3.05, 7.44], [-4.8, 0.61, 8.38], [-3.2, 2.4, 9.28], [-4.8, 4.21, 10.27], [-4.81, 1.79, 11.3], [-3.2, 3.59, 12.26], [-3.21, 1.19, 13.25], [-4.81, 3.0, 14.24], [-4.82, 0.57, 15.26], [-3.23, 2.37, 16.23], [-6.4, 8.39, 17.16], [-4.76, 1.7, 18.15], [-3.2, 7.27, 7.44], [-3.2, 4.83, 8.38], [-1.6, 6.61, 9.28], [-3.2, 8.42, 10.27], [-3.2, 6.01, 11.3], [-1.6, 7.8, 12.26], [-1.6, 5.4, 13.25], [-3.22, 7.21, 14.22], [-3.23, 4.79, 15.23], [-1.6, 6.59, 16.14], [-4.77, 4.16, 17.23], [-3.01, 5.96, 18.09], [-1.6, 3.05, 7.44], [-1.6, 0.61, 8.38], [-9.61, 2.4, 9.28], [-1.6, 4.21, 10.27], [-1.6, 1.79, 11.3], [-9.61, 3.59, 12.26], [-9.6, 1.19, 13.25], [-1.6, 2.99, 14.21], [-1.6, 0.59, 15.21], [-9.58, 2.38, 16.23], [-3.16, 8.36, 17.13], [-1.6, 1.77, 17.97], [-9.61, 7.27, 7.44], [-9.61, 4.83, 8.38], [-8.01, 6.61, 9.28], [-9.61, 8.42, 10.27], [-9.61, 6.01, 11.3], [-8.01, 7.8, 12.26], [-8.0, 5.4, 13.26], [-9.59, 7.21, 14.22], [-9.59, 4.79, 15.22], [-8.02, 6.6, 16.3], [-1.6, 4.15, 17.03], [-0.19, 5.96, 18.07], [-8.01, 3.05, 7.44], [-8.01, 0.61, 8.38], [-6.4, 2.4, 9.28], [-8.01, 4.21, 10.27], [-8.01, 1.79, 11.3], [-6.41, 3.59, 12.26], [-6.41, 1.19, 13.26], [-8.0, 3.0, 14.24], [-7.99, 0.58, 15.26], [-6.4, 2.4, 16.3], [-0.05, 8.36, 17.13], [-8.06, 1.7, 18.13], [-0.78, 0.22, 31.01], [-2.39, 0.22, 28.79], [-4.0, 0.22, 26.59], [-0.79, 0.21, 24.38], [-2.43, 0.16, 22.2], [-1.63, 1.62, 20.16], [-5.59, 0.22, 31.01], [-7.2, 0.22, 28.79], [-8.81, 0.22, 26.59], [-5.6, 0.22, 24.39], [-7.24, 0.23, 22.18], [-6.42, 1.59, 19.87], [-7.99, 7.24, 31.01], [-9.6, 7.24, 28.79], [-1.6, 7.24, 26.59], [-8.02, 7.24, 24.37], [-0.03, 7.24, 22.1], [-8.85, 0.21, 19.84], [-0.78, 5.84, 31.01], [-2.39, 5.83, 28.79], [-4.0, 5.84, 26.59], [-0.8, 5.84, 24.36], [-2.42, 5.86, 22.1], [-1.61, 7.3, 19.61], [-3.19, 7.24, 31.01], [-4.79, 7.24, 28.79], [-6.4, 7.24, 26.59], [-3.2, 7.23, 24.4], [-4.83, 7.26, 22.19], [-4.0, 0.19, 19.85], [-5.59, 5.84, 31.01], [-7.2, 5.83, 28.79], [-8.81, 5.84, 26.59], [-5.61, 5.83, 24.4], [-7.18, 5.83, 22.19], [-6.45, 7.32, 19.94], [-7.99, 4.43, 31.01], [-9.6, 4.43, 28.79], [-1.6, 4.43, 26.59], [-8.01, 4.42, 24.37], [-0.04, 4.42, 22.16], [-8.7, 5.81, 20.01], [-0.78, 3.03, 31.01], [-2.39, 3.02, 28.79], [-4.0, 3.03, 26.59], [-0.81, 3.03, 24.39], [-2.44, 3.09, 22.19], [-1.62, 4.49, 19.79], [-3.19, 4.43, 31.01], [-4.79, 4.43, 28.79], [-6.4, 4.43, 26.59], [-3.21, 4.45, 24.38], [-4.86, 4.41, 22.15], [-4.19, 5.83, 19.98], [-5.59, 3.03, 31.01], [-7.2, 3.02, 28.79], [-8.81, 3.03, 26.59], [-5.61, 3.02, 24.37], [-7.23, 3.04, 22.1], [-6.43, 4.26, 19.72], [-7.99, 1.62, 31.01], [-9.6, 1.62, 28.79], [-1.6, 1.62, 26.59], [-7.99, 1.63, 24.4], [-9.58, 1.64, 22.21], [-8.92, 3.06, 19.84], [-3.19, 1.62, 31.01], [-4.79, 1.62, 28.79], [-6.4, 1.62, 26.59], [-3.2, 1.63, 24.39], [-4.8, 1.62, 22.14], [-3.94, 3.07, 19.85]], "largest_force_eV_per_A": 0.031}, "run_times": ["structure search with the learned potential PET-MAD and D3 (144 atoms): 194 s on 16 vCPUs (AMD EPYC).", "r²SCAN+rVV10 relaxation of a slab in our DFT code, 3 runs (72 to 144 atoms): 35 to 316 s each on 16 vCPUs (AMD EPYC).", "r²SCAN+rVV10 single point of a slab in our DFT code, 3 runs (72 to 144 atoms): 54 to 459 s each on 16 vCPUs (AMD EPYC)."]}